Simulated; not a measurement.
{"formula": "ZrTiPdAg", "space_group": "P4mm", "property": "relaxed structure and formation energy", "method": {"name": "r²SCAN", "program": "dft", "known_error": "On alloys and other crystals with few anions or none in our tests, it missed measured formation enthalpies by 0.05 eV per atom and volumes by 1.5% on average. Its competing phases and elements may have used any of our builds. Put on one zero, their energies agreed within 0.13 meV per atom in nine of ten, but about one magnetic run in fifty ended in another state."}, "notes": ["A learned potential took the relaxation's first steps, and DFT finished it. No distortion of lower symmetry was looked for, except any that an order of spins or orbitals brings, so the crystal may be unstable against one.", "The hull is built from a list of measured and predicted phases of these elements, in the same method. Most of those were relaxed by a learned potential and then loosely by DFT, which in a few left the potential's cell as it was.", "In our tests the cohesive energies of 22 transition metals missed by 0.4 eV per atom on average, and a compound carries its elements' errors in proportion.", "The states at the Fermi level are averaged over about 0.1 eV.", "Our list of phases has no other structure of this formula, so none was compared."], "caution": "Some of these results are doubtful; see the notes after them.", "structure": {"cell": {"a": 3.35, "c": 6.332}, "sites": [["Zr", "1a", 0, 0, 0], ["Ti", "1b", 0.5, 0.5, 0.2894], ["Pd", "1b", 0.5, 0.5, 0.7665], ["Ag", "1a", 0, 0, 0.5165]], "relaxed_in": "r²SCAN", "before_relaxation": {"source": "a calculated one from the Alexandria database", "space_group": "P4mm", "cell": {"a": 3.372, "c": 6.367}, "sites": [["Zr", "1a", 0, 0, 0], ["Ti", "1b", 0.5, 0.5, 0.2856], ["Pd", "1b", 0.5, 0.5, 0.7662], ["Ag", "1a", 0, 0, 0.513]]}}, "values": {"formation_energy_eV_per_atom": -0.334, "energy_above_hull_meV_per_atom": 42, "cohesive_energy_eV_per_atom": 4.67, "band_gap_eV": 0.0, "states_at_fermi_level_per_eV_per_atom": 0.43, "unenhanced_sommerfeld_coefficient_mJ_per_K2_per_mol_of_atoms": 1.01, "density_g_per_cm3": 8.26, "volume_Å3_per_atom": 17.76, "magnetic_order": "antiferromagnetic", "kind_of_order_is_decided_in_this_method": true, "net_moment_μB_per_formula_unit": 0.0, "dimensions_of_bonding": 3, "is_polar": true, "nearest_neighbours_Å": {"Ti–Ag": 2.77, "Zr–Pd": 2.79}, "neighbours": {"Zr": "4 Pd at 2.79 Å, 4 Ti at 2.99 Å, 2 Ag at 3.06 and 3.27 Å and 4 Zr at 3.35 Å", "Ti": "4 Ag at 2.77 Å, 4 Zr at 2.99 Å, 2 Pd at 3.02 and 3.31 Å and 4 Ti at 3.35 Å", "Pd": "4 Zr at 2.79 Å, 4 Ag at 2.85 Å and 2 Ti at 3.02 and 3.31 Å", "Ag": "4 Ti at 2.77 Å, 4 Pd at 2.85 Å and 2 Zr at 3.06 and 3.27 Å"}, "shortest_distances_of_other_pairs_Å": {"Pd–Pd": 3.35, "Ag–Ag": 3.35}, "lowest_mixture_of_other_formulas": [{"formula": "Ti2Pd", "space_group": "I4/mmm", "share_of_atoms": 0.375, "formation_energy_eV_per_atom": -0.453, "structure_is_from": "the Materials Project"}, {"formula": "ZrPdAg", "space_group": "I4mm", "share_of_atoms": 0.375, "formation_energy_eV_per_atom": -0.468, "structure_is_from": "OQMD"}, {"formula": "ZrAg", "space_group": "P4/nmm", "share_of_atoms": 0.25, "formation_energy_eV_per_atom": -0.123, "structure_is_from": "the Materials Project"}], "energy_above_that_mixture_meV_per_atom": 42}, "notes_on_the_results": {"notes": ["The formation energy is relative to ω-Zr (lower in r²SCAN than its usual form), ω-Ti (lower in r²SCAN than its usual form), fcc Pd (ferromagnetic in r²SCAN, unlike the real metal; the moments lower that metal by about 10 meV per Pd atom) and fcc Ag.", "Only some starts reach its moments, and DFT often gives such a metal moments that the real one lacks, so this one's may not be real."]}, "run_times": {"relaxation_and_ground_state": ["The learned potential PET-MAD, first guess at the structure, which DFT may not use (4 atoms): 16 s on 4 vCPUs (AMD EPYC).", "r²SCAN single point, 13 runs: from 6 s (4 atoms, 512 k-points, light settings) to 28 s (8 atoms, 256 k-points, spin-polarised, light settings) on 4 vCPUs (AMD EPYC), summing to 2.9 min.", "r²SCAN single point (8 atoms, 1,568 k-points, spin-polarised): 32 s on 16 vCPUs (AMD EPYC).", "r²SCAN relaxation, 2 runs (4 atoms, 512 k-points): 12 s (2 steps) and 13 s (4 steps) on 4 vCPUs (AMD EPYC).", "r²SCAN relaxation, 2 runs (4 atoms, 4 steps): 14 s (2,800 k-points) and 16 s (3,136 k-points) on 16 vCPUs (AMD EPYC).", "r²SCAN single point with band energies (8 atoms, 1,568 k-points, bands at 153 k-points, spin-polarised): 42 s on 16 vCPUs (AMD EPYC).", "Together these used 42 vCPU-minutes."]}}